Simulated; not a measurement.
{"formula": "LiPa2UO8", "space_group": "F222", "property": "band gap", "method": {"name": "HSE06, without phonons or spin–orbit coupling", "program": "dft", "known_error": "We have no test on such magnets, and in our tests on four magnetic dioxides of actinides HSE06 missed the measured gap by 0.3 eV on average."}, "notes": ["The least direct gap is taken within one spin.", "HSE06's band edges were sought on its k-mesh, at points where the ground state's bands lie at or near their edges, and where its own levels pointed to a narrower gap. So a place that symmetry doesn't fix is usually taken from those bands, and is only rough.", "HSE06 with spin–orbit coupling isn't set up here for magnets.", "Spin–orbit coupling, which is left out, splits a partly filled f shell, and may change this gap markedly.", "Coordinates of k are in the reciprocal axes of the conventional cell.", "The remaining notes are on the crystal's structure and ground state.", "Few compounds of Pa have been made, so a missing competing phase is likelier than usual.", "A partly filled 5f shell has several states in r²SCAN, and a calculation can end in one that is up to 0.1 eV per atom above the lowest, with another gap and another ranking of the magnetic orders. An order of the 5f electrons can distort a crystal far more here than it really does: in our tests it strained a cubic one by 3.5%.", "The ground state's moments on uranium are the spins alone, without the orbital moments that spin–orbit coupling brings. The real moments on uranium, and their order, may be quite different, or they may vanish.", "r²SCAN puts the filled 5f levels of uranium too high and the empty ones too low, so the real gap may be much wider than r²SCAN's, as it was by 1.5 to 2 eV in our tests of three dioxides.", "The ground state's two gaps alone don't show whether spin–orbit coupling has inverted the bands.", "r²SCAN can choose the wrong magnetic order, or give one to a crystal that really has none."], "caution": "The crystal's structure or ground state is in some doubt; see the notes after the results.", "structure": {"cell": {"a": 7.421, "b": 7.641, "c": 10.633}, "sites": [["Li", "4a", 0, 0, 0], ["Pa", "4b", 0, 0, 0.5], ["Pa", "4c", 0.25, 0.25, 0.25], ["U", "4d", 0.25, 0.25, 0.75], ["O", "16k", 0.0159, 0.2465, 0.6286], ["O", "16k", 0.2379, 0.0144, 0.3716]], "relaxed_in": "r²SCAN", "starting_structure": "a calculated one from the Alexandria database"}, "values": {"band_gap_eV": 2.98, "gap_type": "indirect", "valence_top_at": "near k = (0, 0, 0.5)", "conduction_bottom_at": "zone-boundary point k = (0, 1, 0)", "least_direct_gap_eV": 3.12, "least_direct_gap_at": "zone-boundary point k = (1, 0, 0)", "band_gap_with_spin_orbit_eV": null}, "ground_state": {"method": "r²SCAN", "program": "dft", "energy_above_hull_meV_per_atom": 12, "band_gap_eV": 0.93, "band_gap_with_spin_orbit_eV": 0.67, "magnetic_order": "ferromagnetic", "kind_of_order_is_decided_in_this_method": false}, "notes_on_the_results": {"notes": ["Both edges belong to the majority spin.", "The remaining notes are on the crystal's structure and ground state.", "The crystal's relaxation began in space group I-4m2 with 12 atoms in the primitive cell, and didn't keep that symmetry.", "The magnetic order is undecided, since the lowest states are too close to rank with confidence."]}, "run_times": {"this_property": ["HSE06 single point with band energies, 2 runs (12 atoms, 4×4×4 k-mesh, bands at 1 k-point, spin-polarised): 90 s to 1.7 min each on 16 vCPUs (Intel Xeon).", "PBEsol+U single point, 2 runs (12 atoms, 16 k-points, spin-polarised): 16 to 17 s each on 4 vCPUs (Intel Xeon).", "PBEsol+U search for the lowest filling of the orbitals (12 atoms, 16 k-points, spin-polarised, light settings): 52 s on 4 vCPUs (Intel Xeon).", "Together these used 57 vCPU-minutes."]}}